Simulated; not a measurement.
{"formula": "YAg2", "space_group": "I4/mmm", "property": "relaxed structure and ground state", "method": {"name": "HSEsol", "program": "dft", "in_general": "The crystal is relaxed with density functional theory in a plane-wave PAW code, using HSEsol, a hybrid of PBEsol with a quarter of exact exchange at short range, with spin. DFT starts from a learned potential's guess (PET-MAD or PET-OMat) where that lies near the starting structure, and from the starting structure too where the guess goes far. A few collinear magnetic orders are tried wherever a moment survives, and the relaxation keeps the starting symmetry unless such an order lowers it. All this is at 0 K, for perfectly ordered crystals, without zero-point energy, spin–orbit coupling, a Hubbard U or long-range dispersion forces. Here r²SCAN relaxes each crystal first and searches its magnetic orders. HSEsol then relaxes it again on a coarser k-mesh, and its energy is corrected to the usual mesh by the change that r²SCAN shows between the two. In HSE06, where we tested it, that leaves an error of about 2 meV per atom in an insulator, and up to 20 in a metal. Where both functionals give a crystal no moments and a gap of over 0.15 eV, and r²SCAN shows that the coarser mesh displaces its structure, that is corrected in the same way.", "caveats": ["HSEsol keeps HSE06's screening length, which HSE06's authors chose partly by its agreement with 13 solids' measured band gaps."]}, "notes": ["HSEsol began from r²SCAN's result, and ran on a coarser k-mesh. Its energy is corrected to the usual mesh by the change that r²SCAN shows between the two, which in a metal leaves it uncertain by 5 to 20 meV per atom."], "values": {"volume_Å3_per_atom": 20.7, "density_g_per_cm3": 8.15, "formation_energy_eV_per_atom": -0.347, "band_gap_eV": 0.0, "magnetic_order": "none"}, "structure": {"cell": {"a": 3.687, "c": 9.134}, "sites": [["Y", "2a", 0, 0, 0], ["Ag", "4e", 0, 0, 0.3288]], "relaxed_in": "HSEsol", "starting_structure": "a calculated one from the Materials Project", "before_relaxation": {"space_group": "I4/mmm", "cell": {"a": 3.72, "c": 9.217}, "sites": [["Y", "2a", 0, 0, 0], ["Ag", "4e", 0, 0, 0.3293]]}}, "notes_on_the_results": {"notes": ["Relaxed YAg₂: space group I4/mmm, 3 atoms in the primitive cell, 20.70 Å³ per atom, 8.15 g/cm³", "Neighbours: Y has 10 Ag (2 at 3.00 and 8 at 3.04 Å) and 4 Y at 3.69 Å. Ag has 5 Ag (4 at 2.98 and 1 at 3.13 Å) and 5 Y (1 at 3.00 and 4 at 3.04 Å).", "Formation energy: −0.347 eV per atom, from hcp Y (space group P6_3/mmc, ferromagnetic in the lowest state that our search found in HSEsol, unlike the real metal) and fcc Ag (space group Fm-3m).", "Magnetism: no moments. No lower state with moments came from a search in r²SCAN.", "r²SCAN had relaxed the crystal to 21.23 Å³ per atom.", "Band gap (HSEsol): none, so it is a metal."]}, "run_times": {"this_calculation": ["r²SCAN single point, 6 runs (3 atoms): from 3 s (147 k-points, spin-polarised) to 9 s (3,888 k-points) on 4 vCPUs, summing to 33 s.", "r²SCAN relaxation, 2 runs (3 atoms, 5 steps): 6 s (576 k-points) and 22 s (3,888 k-points) on 4 vCPUs (Intel Xeon 6975P-C).", "HSEsol relaxation (3 atoms, 432 k-points, 5 steps): 2.7 min on 16 vCPUs (Intel Xeon).", "Together these used 47 vCPU-minutes."]}}